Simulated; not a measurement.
{"film": "CuAl", "face": "η₂-CuAl(001)", "precursor": "Cu(hfac)(cod)", "co_reactants": ["Al(CH3)3", "H2"], "abbreviations": {"cod": "1,5-cyclooctadiene, C8H12", "Hhfac": "hexafluoroacetylacetone (enol), C5H2O2F6", "hfac": "hexafluoroacetylacetonate, C5HO2F6"}, "about": "A calculated cycle of thermal atomic layer deposition (ALD), in growth on one face of the film itself, so it says nothing of nucleation on another material. Its values are calculated, and use a measurement only where they say so. The precursor and the process may never have been tried, and volatility wasn't calculated. * marks an adsorbed species, (g) a gas and (s) a solid. Formulas show which atoms are joined, and no multiple bonds.", "caveat": "In rev-vdW-DF2's tests of this slab with Cl, CO and an adatom, a finer k-mesh than the energies' moved an energy of adsorption by up to 0.02 eV (1.6%), a wider cell (where the site was the same) by 0.01 eV (1.1%), and more held layers by 0.05 eV (3.6%), where the percentages are of those energies' mean size. The film is taken to be this form of the crystal, though it may grow in another, or be amorphous.", "series": ["Thermal ALD on η₂-CuAl(001) with Al(CH3)3 and then H2, in which the metal's precursor changes", "Thermal ALD on η₂-CuAl(001) from Cu(hfac)(cod), in which the co-reactant changes", "Thermal ALD from Cu(hfac)(cod) and Al(CH3)3 and then H2, in which the film or its face changes"], "conditions": "Cu(hfac)(cod) at 10 Pa for 2 s, then Al(CH3)3 at 100 Pa for 10 s, then H2 at 100 Pa for 10 s, each followed by 5 s in vacuum. Single Al(CH3)3 units are in equilibrium with larger molecules, which are taken to land as such units with no barrier.", "method": {"slab": "The slab was cut from the crystal at rev-vdW-DF2's lattice (a = 12.064, b = 4.085, c = 6.914 Å), and is 11.3 Å thick, with its lowest 70% of atoms held and Al and Cu outermost. That cell is monoclinic, with β = 124.9°. In rev-vdW-DF2 it had the lowest surface energy of 43 endings of 6 low-index faces that aren't polar, each in its smallest cell, at chemical potentials midway between those of the film's equilibria with its two neighbouring solids.", "dft": "Plane-wave PAW DFT in our DFT code. Each adsorbed fragment and each step was calculated alone on a slab about 11 to 14 Å wide. Learned potentials proposed poses and paths, and rev-vdW-DF2 gave the structures and the adsorbates' harmonic vibrations. r²SCAN+rVV10, optB88-vdW and RPBE are single points on those. optB88-vdW is close kin to rev-vdW-DF2, so their agreement shows little. RPBE has no dispersion, and can leave a molecule unbound on those structures, which acts as a false barrier to its landing, so its kinetics means little for bulky precursors.", "network": "The steps were listed by rule: the loss of each ligand, the scissions of small fragments, chosen transfers of H and of ligands, and the ways to volatile products. A step outside that list may be faster. A metal complex or silane that any of our cycles doses is taken only in the pose in which it lands, even where a step makes it on the face. Some have a form that is lower by 0.2 to about 2 eV, so such a step can be far too slow. A larger ligand breaks down only by the one or two routes that a rough search with the learned potential PET-MAD found easiest, and takes H in one order. That choice matters: for one Ru precursor, adding other cycles' carbon fragments cut the growth 7 to 600 times, and the precursor's own deposition thousands of times. The co-reactant by itself runs on all this cycle's steps, which depend on the precursor's ligands, so its own deposit, and whether growth counts as self-limited, can differ greatly between cycles on one face.", "rates": "Harmonic transition-state theory, on the adsorbates' own modes less a saddle's lowest, with those under 50 cm⁻¹ raised to that, and ideal gases with their full entropy. There's no tunnelling, and equivalent paths count once. Diffusion and a molecule's landing in its adsorbed state are assumed to have no barrier. An atom joins or leaves a solid, with no barrier, as a bare adatom. On a flat face a lone one usually lies well above the solid, so the last ligand may leave more easily at a real step or island. A metal atom can also do so with one of the face's O, as at a kink, and in a further run with one halogen. Either can give etching, which may or may not be real. Where DFT's layers of a compound film's own elements, or of Al or Zn, gather into islands, atoms also pass straight between those and the solids, which can speed etching as well as growth, though a step's values are a lone adatom's. Other atoms first have to leave theirs.", "simulation": "Our own mean-field rate equations, with 15 sites a nm² and nothing fitted to measurements, ran from the clean face for up to 100 cycles. Residues can go on building up for thousands, so even a growth that isn't marked as still changing may later fall, or stop. By-products never return, one with a metal, Si or B but no C or H leaves no faster than its vapour pressure in that functional allows (where it isn't also a reactant, and the calculated solids and 100 Pa of O2 can make it up; RPBE's is often many powers of ten above the others', and can give false etching), and the face keeps its structure. In a cycle, residues stay on top and block the face, and a solid that their chemical potentials favour is only noted. The precursor was also run by itself, on the steps that all its cycles on this face share, and once more with its metal's carbides, nitrides, oxides and phosphides free to grow and one atomic layer of the film within reach. Any carbon of its own can also become graphite, with no barrier, in a third such run, and in no other. In those three its own O, and its N except on a nitride, are crowded as its other fragments are. No other solid has a surface of its own, so the model can miss the growth of an oxide that ends a real window. The cycles ended sooner only where they repeated exactly, or were very slow to integrate. Any others are marked as still changing if their deposit varied by over 5% plus 0.005 atoms a nm² in the last 30, unless they swing. A swing's mean can depend on the time steps. The metal and each calculated compound of the film's two elements can grow, with no barrier to nucleation or to mixing, though a bare metal atom reaches a compound only through its pure solid, and one atomic layer of the earlier film can react in each cycle, or in the whole of a reactant's run by itself. Many windows rest on that depth. Bare foreign adatoms that are under 1e-20 a site name no solid, unless the face also holds islands of them, or bare carbon chains.", "crowding": "A fragment's binding weakens as in DFT's layers of it, or of one with the same two or more atoms other than H, and steeply beyond the densest, which a small cell can make too sharp for a large ligand. Any other, and NH3, is raised by the layer's spreading pressure times its van der Waals footprint, and if it's volatile by at most its binding. Any attraction in DFT's layers is left out, unless single atoms gather into islands. A gas with a calculated vapour pressure counts as volatile above 1e-4 Pa, a sharp switch that can itself start or stop the growth. Only this cycle's own layers lend their curves, so another cycle on this face may crowd the same fragment differently. A molecule that may lie on top of the layer takes almost no room, so one that evaporates slowly can pile up past a layer. A metal complex's saddle is raised as its reactants are, and any other by the mean of its two sides. There are no hydrogen bonds between unlike species, so NH3 and H2O are hindered too much. In 5678 of our rev-vdW-DF2 calculations of a fragment or a saddle in a layer of another, made after this rule was chosen, the mean rise was 0.52 eV, and 0.80 eV by this rule, whose mean error was 0.50 eV (77% of the rises' mean size). 40% of those layers were of O, CO, Cl or F, and 75% on pure metals. A full layer can jam, since a step's products need their whole size in it, which can give a false lack of growth. Growth can be very sensitive to those sizes: making one residue 7% smaller cut one cycle's a hundredfold, and giving fragments that differ only in H their own sizes, in place of one, moved some onsets by over 200 K, in several functionals alike. The model also assumes that H crowds only H, that bare metal atoms crowd only each other, that a co-reactant's own O, N, halogen, Si, B, Al or Zn species crowd only each other (but for O beside a halide or oxide precursor), and that all the rest crowd each other. In DFT's layers those groups do crowd each other. The assumption stands in for a real layer's defects and for reactions on top of it, so the groups' amounts can add up to more than a real face holds. One further run has a single group. Where a layer was calculated in two cells, and its lone fragment binds more strongly in the wider one than in the narrower, that gain is left out, as is any smaller repulsion."}, "checks_against_measurements": ["This model missed our pass mark against published processes (70% of each outcome right, and temperatures within 50 K, better than guessing their median and 75% in order). So did an earlier version, whose cases guided its changes. It ran at its own doses, on flat faces, and is fitted to no case, but wasn't built blind to any. Growth counted, self-limited or not, at any temperature that the paper tried, unless one foreign solid stayed favoured. The figures are rev-vdW-DF2's. Its new cases are too few for a pass. Of 6 processes that grew the metal, it grew it in 3, but all of those are just old cases with one more dose. In 6 that grew an oxide or a nitride, it grew no metal, but nothing else either. For 7 precursors, its temperatures of decomposition were a mean 219 K from the published ones (42% of the absolute temperature; +162 K with its sign), or 120 K (23%; +40 K) if their carbon can become graphite, against 85 K for guessing their median. Many of the published ones are only upper bounds, and one is disputed. On the old cases, which are no test of the changes, it grew the metal in 19 of the 24 that did (RPBE in 4, and rev-vdW-DF2 in 2 if every adsorbate crowds every other), and wrongly in 3 of the 11 that didn't. It was off by 78 K (16%; +58 K) in 18 lowest reported temperatures of growth, against 47 K for guessing, and by 267 K (50%; +255 K) in 8 of decomposition, or 126 K (24%; +37 K) with graphite, against 86 K. Temperatures outside 50 to 650 °C count as those ends, and without graphite 9 of the 15 precursors didn't decompose below 650 °C. Most of the processes that grew the metal burn the ligands of Ru, Rh or Ir, and none confirms the model's growth from a chloride, or of a silicide or an aluminide.", "The model also missed our pass mark on published processes for Co, Cu, Ni, Pt, W and four nitrides, with no silicide or aluminide among them. They were listed beforehand, but the model was then changed after runs on closely related cycles, and a few weren't calculated. In rev-vdW-DF2 it grew the metal in 13 of 15 that did (7 if every adsorbate crowds every other, and 4 in RPBE), though two of those were only a Cu precursor's own decomposition. The count stayed at 13 until more of nitrogen's steps were added, which made it 14, but that came after these results had been seen, so the gain is no test. It grew the metal in just 2 of 12 more that had been set aside as poorer tests. It grew a conducting nitride in 2 of 10 that did, and only from 450 °C. Of 28 that gave an oxide, another nitride or nothing, it wrongly grew the conductor in 11 (4 with that crowding), and nothing in 14. With O₂ or O₃ as the only co-reactant, all 12 processes of Co, Cu, Ni and W really gave oxides, but it gave the metal in 7. It was off by a mean 122 K (23% of the absolute temperature; +89 K with its sign) in 11 lowest reported temperatures of growth, most of all on the nitrides, against 79 K for guessing their median. In 11 temperatures of decomposition, many only bounds and none on Cu or Ni, it was off by 264 K (51%; +264 K), or 135 K (26%; +84 K) with graphite, against 66 K. Those figures count as 650 °C the 2 that didn't grow below that, and the 7 that didn't decompose (1 with graphite).", "Against the tabulated enthalpies of 26 whole reactions of 12 precursors (halides, carbonyls and RuO₄), for each molecule of precursor, the mean absolute error was 1.57 eV (47% of the mean size) in rev-vdW-DF2, 1.59 (47%) in r²SCAN+rVV10, 1.94 (57%) in optB88-vdW and 1.76 (52%) in RPBE. Every one was too far uphill in every method, so the methods' spread doesn't show this error. VASP repeated three of them in all but RPBE, and was a further 0.05 to 0.36 eV uphill (2% to 13% of the error). In rev-vdW-DF2, 93 differences between them of over 0.3 eV (5.1 on average) were 15% off, and 95% had the right sign. So rev-vdW-DF2 missed our pass mark (0.5 eV and 15%). For 3 that burn two precursors' ligands, the mean absolute error was 5.53 eV (8.9% of the mean size) in rev-vdW-DF2, 4.46 (7.1%) in r²SCAN+rVV10, 5.67 (9.1%) in optB88-vdW and 4.88 (7.8%) in RPBE. So rev-vdW-DF2 missed our pass mark (the same).", "Against 15 barriers of small molecules on Ru, Rh, Ir and NiAl, derived from measurements (three are those of functionals that match molecular beams, one of them RPBE), the mean absolute error was 0.41 eV (46% of the mean size) in rev-vdW-DF2, 0.50 (55%) in r²SCAN+rVV10, 0.35 (39%) in optB88-vdW and 0.16 (18%) in RPBE. On average rev-vdW-DF2 put the 7 from the gas 0.56 eV (77%) too low, the 5 splittings on the surface 0.29 eV (31%) too low and the 3 recombinations 0.28 eV (22%) too high. In rev-vdW-DF2, 29 differences between them of over 0.2 eV (0.87 on average) were 58% off, and 86% had the right sign. So rev-vdW-DF2 missed our pass mark (0.2 eV and 25%, with differences under 50% off and 85% right in sign). RPBE met it. Trends between faces are barely tested. No measured case had a halogen, a precursor or a large ligand, or was on Mo or a silicide.", "Against 9 binding energies of H, O and small molecules on Ru, Rh and Ir, derived from measurements, the mean absolute error was 0.33 eV (29% of the mean size) in rev-vdW-DF2, 0.49 (43%) in r²SCAN+rVV10, 0.33 (29%) in optB88-vdW and 0.29 (25%) in RPBE. In rev-vdW-DF2, all of them were too strong. RPBE's error is mostly that of NH₃ and two alkanes, which it binds too weakly or not at all. In rev-vdW-DF2, 7 differences between them of over 0.2 eV (0.61 on average) were 25% off, and 100% had the right sign. So rev-vdW-DF2 missed our pass mark (0.2 eV and 25%, with differences under 50% off and 85% right in sign). Trends between faces are barely tested. No measured case had a halogen, a precursor or a large ligand, or was on Mo or a compound."], "this_network": {"fragments": 127, "steps": {"with a saddle": 159, "with no saddle on their lowest proposed path": 5, "with an estimated top": 5, "dropped, since a fragment of theirs falls apart by itself": 1, "left out for want of a value": 1}, "layers": 16, "left_out": ["AlH(hfac)* → AlH* + hfac*"]}, "how_steps_are_given": "Each functional's list is the reaction energy and the barrier (electronic, in eV), and log10 of the rate constant per second at 200, 300 and 400 °C. All are for the bare face, and count from reactants that lie apart, so crowding changes them. A rate is the constant times each reactant's coverage, and a landing's is for one site at its dose's pressure. The bonds and the prefactor are rev-vdW-DF2's, and the prefactor goes with the electronic barrier at 300 °C. The lists of fastest steps rank only scissions, chosen transfers and desorption, and not additions or most other reverse steps, which may be faster.", "cycle": {"simulation": "rev-vdW-DF2's at 400 °C", "outcome": "the cycles deposit an excess of the co-reactant's metal, with solid Al2O3 favoured; the co-reactant by itself, from the clean face, goes on depositing its own metal", "route": "A closed route for one unit of film, which doesn't run at any useful rate. It's pieced together from the commonest steps in any of that simulation's cycles, with a preference for taking up a co-reactant and for ordinary by-products.", "net": {"reaction": "Cu(hfac)(cod)(g) + Al(CH3)3(g) + 10 H2(g) → CuAl(s) + cod(g) + CH3CCH(g) + C2H4(g) + 3 CH4(g) + 2 H2O(g) + 6 HF(g)", "electronic energy, and free energy at 200, 300 and 400 °C with each gas at 1 bar, in eV": {"rev-vdW-DF2": [-5.03, -5.93, -6.39, -6.82], "r²SCAN+rVV10": [-5.25, -6.15, -6.61, -7.04], "optB88-vdW": [-4.63, -5.53, -5.99, -6.42], "RPBE": [-6.73, -7.64, -8.1, -8.53]}, "agreement": "The functionals agree on the sign at 300 °C, where they differ by up to 2.11 eV, or 31% of its mean size.", "by_other_methods": {"about": "Enthalpy at 298 K, partly from measurement. The gases and the solid's free atoms are in each method, in Gaussians, with rev-vdW-DF2's vibrations. The atoms condense by their elements' measured enthalpies of sublimation (CRC Handbook, 2000), and a compound forms from its elements in rev-vdW-DF2. It has no spin–orbit coupling, whose lowering of a heavy atom would put deposition further downhill. No rate or simulation uses it. Against the tabulated enthalpies of 12 reductions of gaseous halides and oxides by H₂, the mean absolute error was 0.46 eV (20% of the mean size) in ωB97M-V, 0.55 (23%) in ωB97M(2) and 0.35 (15%) in CCSD(T). So ωB97M-V missed our pass mark (0.5 eV and 15%). On the 26 reactions by which the slabs' methods were checked, the mean absolute error was 0.72 eV (21% of the mean size) in ωB97M-V, 0.85 (25%) in ωB97M(2) and 0.32 (9.4%) in CCSD(T). On the 3 that burn ligands, the mean absolute error was 1.68 eV (2.7% of the mean size) in ωB97M-V, 1.68 (2.7%) in ωB97M(2) and 0.32 (2.1%) in CCSD(T) (on the 1 that gave a value). No scored case had Rh or Ir.", "enthalpy_at_25_°C_eV": {"ωB97M-V": -4.64, "ωB97M(2)": -4.5}}}, "doses": [{"dose": "Cu(hfac)(cod)", "sum": "Cu(hfac)(cod)(g) + Al* → CuAl(s) + cod(g) + CCCHC(C)O* + 6 F* + O*", "steps": [{"step": "Cu(hfac)(cod)(g) → Cu(hfac)(cod)*", "rev-vdW-DF2": [-3.26, 0.0, 3.6, 3.6, 3.5], "r²SCAN+rVV10": [-3.56, 0.0, 3.6, 3.6, 3.5], "optB88-vdW": [-3.63, 0.0, 3.6, 3.6, 3.5], "RPBE": [-1.13, 0.0, 3.6, 3.6, 3.5]}, {"step": "Cu(hfac)(cod)* → Cu(CF2C(O)CHC(CF3)O)(cod)* + F*, with no saddle by assumption", "note": "Many starts of Cu(hfac)(cod)* fell apart as they relaxed on the learned potential PET-MAD, so the simulation lets it split and rejoin with no saddle, beside any path that has one. DFT didn't test that.", "reaction_energy_eV": {"rev-vdW-DF2": -1.88, "r²SCAN+rVV10": -1.76, "optB88-vdW": -2.05, "RPBE": -1.58}}, {"step": "Cu(CF2C(O)CHC(CF3)O)(cod)* → Cu(cod)* + CF2C(O)CHC(CF3)O*", "rev-vdW-DF2": [-0.77, 10.4, 11.1, 11.6], "r²SCAN+rVV10": [-0.86, 0.35, 10.2, 10.9, 11.5], "optB88-vdW": [-0.56, 0.38, 9.9, 10.7, 11.2], "RPBE": [-0.91, 0.0, 13.0, 13.1, 13.1], "bonds_at_the_saddle": "Cu–O 2.77 Å", "log10_prefactor": 14.0}, {"step": "CF2C(O)CHC(CF3)O* → CF3C(O)CHC(CF)O* + F*", "note": "Its lowest proposed path had no saddle. Any further barrier is the height of a pose on that path over the lowest one.", "rev-vdW-DF2": [-1.8, 0.08, 12.2, 12.3, 12.4], "r²SCAN+rVV10": [-1.74, 0.1, 12.0, 12.1, 12.2], "optB88-vdW": [-1.96, 0.04, 12.5, 12.6, 12.6], "RPBE": [-1.72, 0.14, 11.5, 11.7, 11.9], "log10_prefactor": 13.0}, {"step": "CF3C(O)CHC(CF)O* → CF2C(O)CHC(CF)O* + F*", "rev-vdW-DF2": [-1.53, 0.24, 10.1, 10.5, 10.8], "r²SCAN+rVV10": [-1.55, 0.23, 10.2, 10.6, 10.9], "optB88-vdW": [-1.69, 0.21, 10.4, 10.7, 11.0], "RPBE": [-1.03, 0.4, 8.4, 9.2, 9.7], "bonds_at_the_saddle": "C–F 1.58 Å", "log10_prefactor": 12.6}, {"step": "Cu(cod)* → Cu* + cod*", "rev-vdW-DF2": [0.15, 0.94, 3.1, 4.9, 6.1], "r²SCAN+rVV10": [0.62, 1.47, -2.5, 0.2, 2.2], "optB88-vdW": [-0.08, 0.7, 5.7, 7.0, 7.9], "RPBE": [-0.13, 0.56, 7.2, 8.2, 8.9], "bonds_at_the_saddle": "Cu–C 4.13 Å", "log10_prefactor": 13.2}, {"step": "cod* → cod(g)", "rev-vdW-DF2": [1.38, 1.38, 3.5, 6.0, 7.8], "r²SCAN+rVV10": [1.35, 1.35, 3.8, 6.3, 8.0], "optB88-vdW": [1.53, 1.53, 1.9, 4.7, 6.6], "RPBE": [0.26, 0.26, 13.0, 13.1, 13.1], "log10_prefactor": 18.1}, {"step": "CF2C(O)CHC(CF)O* → CC(O)CHC(CF2)O* + F*", "rev-vdW-DF2": [-2.48, 0.4, 8.9, 9.6, 10.2], "r²SCAN+rVV10": [-2.61, 0.4, 8.9, 9.6, 10.2], "optB88-vdW": [-2.48, 0.42, 8.6, 9.4, 10.0], "RPBE": [-2.77, 0.37, 9.2, 9.9, 10.4], "bonds_at_the_saddle": "C–F 1.72 Å", "log10_prefactor": 13.1}, {"step": "CC(O)CHC(CF2)O* → CC(O)CHC(CF)O* + F*", "rev-vdW-DF2": [-1.58, 0.18, 11.2, 11.5, 11.7], "r²SCAN+rVV10": [-1.69, 0.16, 11.5, 11.7, 11.9], "optB88-vdW": [-1.72, 0.12, 11.9, 12.1, 12.2], "RPBE": [-1.39, 0.28, 10.2, 10.7, 11.0], "bonds_at_the_saddle": "C–F 1.82 Å", "log10_prefactor": 13.1}, {"step": "CC(O)CHC(CF)O* → CC(O)CHC(C)O* + F*", "rev-vdW-DF2": [-2.13, 0.15, 12.2, 12.4, 12.6], "r²SCAN+rVV10": [-2.06, 0.29, 10.7, 11.2, 11.5], "optB88-vdW": [-2.17, 0.09, 12.8, 12.9, 13.0], "RPBE": [-2.11, 0.1, 12.8, 12.9, 13.0], "bonds_at_the_saddle": "C–F 1.93 Å", "log10_prefactor": 13.7}, {"step": "CC(O)CHC(C)O* → CCCHC(C)O* + O*", "rev-vdW-DF2": [-0.87, 0.96, 3.5, 5.2, 6.5], "r²SCAN+rVV10": [-0.66, 1.09, 2.1, 4.1, 5.5], "optB88-vdW": [-1.11, 0.77, 5.5, 6.9, 7.9], "RPBE": [-0.94, 0.9, 4.1, 5.8, 6.9], "bonds_at_the_saddle": "C–O 1.90 Å", "log10_prefactor": 13.7}, {"step": "Cu* → Cu(s)", "reaction_energy_eV": {"rev-vdW-DF2": -0.56, "r²SCAN+rVV10": -0.84, "optB88-vdW": -0.5, "RPBE": -0.47}}, {"step": "3 Cu(s) + Al* → Cu3Al(s)", "times": "1/3", "reaction_energy_eV": {"rev-vdW-DF2": -0.91, "r²SCAN+rVV10": -1.19, "optB88-vdW": -0.76, "RPBE": -0.98}}, {"step": "1/2 Cu3Al(s) + Al* → 3/2 CuAl(s)", "times": "2/3", "reaction_energy_eV": {"rev-vdW-DF2": -0.44, "r²SCAN+rVV10": -0.68, "optB88-vdW": -0.34, "RPBE": -0.49}}]}, {"dose": "Al(CH3)3", "sum": "2 Al(s) + Al(CH3)3(g) → 3 Al(CH3)*", "steps": [{"step": "Al(CH3)3(g) → Al(CH3)3*", "rev-vdW-DF2": [-1.25, 0.0, 5.0, 4.9, 4.9], "r²SCAN+rVV10": [-1.51, 0.0, 5.0, 4.9, 4.9], "optB88-vdW": [-1.26, 0.0, 5.0, 4.9, 4.9], "RPBE": [-0.37, 0.0, 2.8, 2.4, 2.1]}, {"step": "Al(CH3)3* → Al(CH3)2* + CH3*", "rev-vdW-DF2": [-0.28, 0.05, 12.3, 12.4, 12.4], "r²SCAN+rVV10": [-0.12, 0.11, 11.6, 11.9, 12.0], "optB88-vdW": [-0.32, 0.03, 12.5, 12.6, 12.6], "RPBE": [-0.28, 0.04, 12.4, 12.5, 12.6], "bonds_at_the_saddle": "Al–C 2.78 Å", "log10_prefactor": 12.8}, {"step": "Al(CH3)2* → Al(CH3)* + CH3*", "rev-vdW-DF2": [-0.18, 0.36, 9.6, 10.2, 10.7], "r²SCAN+rVV10": [0.06, 0.47, 8.4, 9.3, 9.9], "optB88-vdW": [-0.29, 0.32, 10.1, 10.7, 11.1], "RPBE": [-0.4, 0.3, 10.3, 10.8, 11.3], "bonds_at_the_saddle": "Al–C 3.56 Å", "log10_prefactor": 13.5}, {"step": "Al(s) → Al*", "times": "2", "reaction_energy_eV": {"rev-vdW-DF2": 0.15, "r²SCAN+rVV10": 0.38, "optB88-vdW": 0.03, "RPBE": 0.23}}, {"step": "Al* + CH3* → Al(CH3)*", "times": "2", "rev-vdW-DF2": [0.15, 0.54, 6.8, 7.8, 8.5], "r²SCAN+rVV10": [0.12, 0.55, 6.6, 7.7, 8.4], "optB88-vdW": [0.17, 0.56, 6.5, 7.6, 8.3], "RPBE": [-0.01, 0.62, 5.9, 7.0, 7.8], "bonds_at_the_saddle": "Al–C 3.16 Å", "log10_prefactor": 12.5}]}, {"dose": "H2", "sum": "3 Al(CH3)* + CCCHC(C)O* + 10 H2(g) + 6 F* + O* → 2 Al(s) + Al* + CH3CCH(g) + C2H4(g) + 3 CH4(g) + 2 H2O(g) + 6 HF(g)", "steps": [{"step": "CCCHC(C)O* → CHCC* + CCO*", "rev-vdW-DF2": [0.82, 1.5, -1.4, 1.3, 3.3], "r²SCAN+rVV10": [0.83, 1.46, -1.0, 1.6, 3.5], "optB88-vdW": [0.73, 1.5, -1.4, 1.4, 3.3], "RPBE": [0.56, 1.14, 2.5, 4.5, 6.0], "bonds_at_the_saddle": "C–C 2.09 Å", "log10_prefactor": 14.5}, {"step": "CCO* → C2* + O*", "rev-vdW-DF2": [-0.35, 0.79, 4.6, 6.0, 7.0], "r²SCAN+rVV10": [-0.41, 0.9, 3.5, 5.1, 6.2], "optB88-vdW": [-0.48, 0.73, 5.3, 6.5, 7.4], "RPBE": [-0.19, 1.17, 0.6, 2.7, 4.1], "bonds_at_the_saddle": "C–O 1.77 Å", "log10_prefactor": 13.0}, {"step": "H2(g) → H2*", "times": "10", "rev-vdW-DF2": [-0.05, 0.0, 5.8, 5.7, 5.7], "r²SCAN+rVV10": [-0.05, 0.0, 5.8, 5.7, 5.7], "optB88-vdW": [-0.06, 0.0, 5.8, 5.7, 5.7], "RPBE": [0.01, 0.01, 5.8, 5.7, 5.7]}, {"step": "H2* → 2 H*", "times": "10", "rev-vdW-DF2": [-0.36, 0.49, 6.2, 6.9, 7.3], "r²SCAN+rVV10": [-0.34, 0.64, 4.6, 5.6, 6.2], "optB88-vdW": [-0.46, 0.47, 6.5, 7.1, 7.5], "RPBE": [-0.26, 0.63, 4.7, 5.7, 6.3], "bonds_at_the_saddle": "H–H 0.97 Å", "log10_prefactor": 11.2}, {"step": "CHCC* + H* → CH2CC*", "rev-vdW-DF2": [-0.56, 0.68, 6.1, 7.3, 8.1], "r²SCAN+rVV10": [-0.63, 0.71, 5.7, 7.0, 7.9], "optB88-vdW": [-0.45, 0.74, 5.4, 6.7, 7.6], "RPBE": [-0.51, 0.66, 6.3, 7.5, 8.3], "bonds_at_the_saddle": "C–H 1.72 Å", "log10_prefactor": 13.2}, {"step": "CH2CC* + H* → CH3CC*", "rev-vdW-DF2": [-0.06, 1.26, -0.5, 1.8, 3.5], "r²SCAN+rVV10": [-0.13, 1.23, -0.2, 2.1, 3.7], "optB88-vdW": [-0.03, 1.38, -1.7, 0.8, 2.6], "RPBE": [-0.42, 1.34, -1.3, 1.2, 2.9], "bonds_at_the_saddle": "C–H 1.68 Å", "log10_prefactor": 12.9}, {"step": "CH3CC* + H* → CH3CCH*", "rev-vdW-DF2": [-0.78, 0.79, 3.9, 5.3, 6.3], "r²SCAN+rVV10": [-0.76, 0.82, 3.6, 5.0, 6.1], "optB88-vdW": [-0.75, 0.9, 2.7, 4.3, 5.4], "RPBE": [-0.77, 1.06, 1.0, 2.9, 4.2], "bonds_at_the_saddle": "C–H 1.83 Å", "log10_prefactor": 12.2}, {"step": "CH3CCH* → CH3CCH(g)", "rev-vdW-DF2": [1.94, 1.94, -3.0, 0.5, 2.9], "r²SCAN+rVV10": [1.94, 1.94, -2.9, 0.5, 2.9], "optB88-vdW": [2.07, 2.07, -4.3, -0.6, 1.9], "RPBE": [1.35, 1.35, 3.3, 5.7, 7.3], "log10_prefactor": 17.6}, {"step": "Al(CH3)* + H* → Al* + CH4*", "times": "3", "rev-vdW-DF2": [-0.07, 1.37, -1.8, 0.8, 2.5], "r²SCAN+rVV10": [-0.1, 1.28, -0.8, 1.6, 3.2], "optB88-vdW": [0.01, 1.5, -3.2, -0.4, 1.5], "RPBE": [-0.09, 1.44, -2.5, 0.1, 2.0], "bonds_at_the_saddle": "Al–C 2.23 Å, C–H 1.50 Å", "log10_prefactor": 12.8}, {"step": "C2* + H* → CHC*", "rev-vdW-DF2": [-0.29, 0.59, 6.5, 7.6, 8.3], "r²SCAN+rVV10": [-0.19, 0.69, 5.5, 6.8, 7.6], "optB88-vdW": [-0.25, 0.66, 5.8, 7.0, 7.9], "RPBE": [-0.43, 0.7, 5.4, 6.6, 7.5], "bonds_at_the_saddle": "C–H 1.77 Å", "log10_prefactor": 12.8}, {"step": "CHC* + H* → C2H2*", "rev-vdW-DF2": [-0.93, 0.63, 5.5, 6.6, 7.4], "r²SCAN+rVV10": [-0.93, 0.64, 5.4, 6.5, 7.3], "optB88-vdW": [-0.89, 0.76, 4.1, 5.5, 6.5], "RPBE": [-0.95, 0.85, 3.1, 4.7, 5.7], "bonds_at_the_saddle": "C–H 1.67 Å", "log10_prefactor": 12.2}, {"step": "C2H2* + H* → CH2CH*", "rev-vdW-DF2": [-0.24, 0.78, 4.9, 6.3, 7.3], "r²SCAN+rVV10": [-0.21, 0.87, 4.0, 5.5, 6.6], "optB88-vdW": [-0.16, 0.85, 4.2, 5.7, 6.8], "RPBE": [-0.18, 0.85, 4.2, 5.7, 6.8], "bonds_at_the_saddle": "C–H 1.55 Å", "log10_prefactor": 13.2}, {"step": "CH2CH* + H* → C2H4*", "rev-vdW-DF2": [-0.82, 0.51, 7.8, 8.8, 9.5], "r²SCAN+rVV10": [-1.0, 0.4, 9.0, 9.8, 10.3], "optB88-vdW": [-0.73, 0.59, 6.9, 8.1, 8.8], "RPBE": [-0.92, 0.5, 8.0, 8.9, 9.5], "bonds_at_the_saddle": "C–H 1.92 Å", "log10_prefactor": 13.3}, {"step": "C2H4* → C2H4(g)", "rev-vdW-DF2": [1.38, 1.38, 2.6, 5.0, 6.7], "r²SCAN+rVV10": [1.38, 1.38, 2.6, 5.1, 6.8], "optB88-vdW": [1.48, 1.48, 1.5, 4.2, 6.0], "RPBE": [0.81, 0.81, 8.6, 10.0, 11.0], "log10_prefactor": 17.2}, {"step": "CH4* → CH4(g)", "times": "3", "rev-vdW-DF2": [0.13, 0.13, 11.1, 11.2, 11.2], "r²SCAN+rVV10": [0.14, 0.14, 11.0, 11.1, 11.1], "optB88-vdW": [0.17, 0.17, 10.8, 10.9, 10.9], "RPBE": [-0.05, 0.0, 13.0, 12.8, 12.6], "log10_prefactor": 12.3}, {"step": "F* + H* → HF*", "times": "6", "rev-vdW-DF2": [1.7, 1.77, -5.6, -2.2, 0.1], "r²SCAN+rVV10": [1.68, 1.75, -5.3, -2.0, 0.3], "optB88-vdW": [1.9, 1.97, -7.7, -4.0, -1.4], "RPBE": [1.69, 1.82, -5.7, -2.5, -0.2], "bonds_at_the_saddle": "F–H 1.20 Å", "log10_prefactor": 13.3}, {"step": "HF* → HF(g)", "times": "6", "rev-vdW-DF2": [0.42, 0.42, 10.6, 11.3, 11.8], "r²SCAN+rVV10": [0.51, 0.51, 9.7, 10.6, 11.2], "optB88-vdW": [0.42, 0.42, 10.6, 11.3, 11.8], "RPBE": [0.16, 0.16, 13.0, 13.1, 13.1], "log10_prefactor": 15.0}, {"step": "H* + O* → OH*", "times": "2", "rev-vdW-DF2": [0.05, 1.01, 2.9, 4.7, 5.9], "r²SCAN+rVV10": [-0.08, 0.96, 3.4, 5.1, 6.3], "optB88-vdW": [0.21, 1.17, 1.2, 3.3, 4.7], "RPBE": [-0.01, 1.03, 2.6, 4.5, 5.7], "bonds_at_the_saddle": "O–H 1.45 Å", "log10_prefactor": 13.5}, {"step": "OH* + H* → H2O*", "times": "2", "rev-vdW-DF2": [0.88, 1.3, -0.4, 2.0, 3.7], "r²SCAN+rVV10": [0.74, 1.37, -1.1, 1.4, 3.2], "optB88-vdW": [1.07, 1.41, -1.5, 1.1, 2.9], "RPBE": [0.77, 1.29, -0.2, 2.1, 3.7], "bonds_at_the_saddle": "O–H 1.32 Å", "log10_prefactor": 13.4}, {"step": "H2O* → H2O(g)", "times": "2", "rev-vdW-DF2": [0.76, 0.76, 8.1, 9.4, 10.2], "r²SCAN+rVV10": [0.89, 0.89, 6.8, 8.3, 9.3], "optB88-vdW": [0.76, 0.76, 8.1, 9.3, 10.2], "RPBE": [0.42, 0.42, 11.7, 12.4, 12.8], "log10_prefactor": 16.0}, {"step": "Al* → Al(s)", "times": "2", "reaction_energy_eV": {"rev-vdW-DF2": -0.15, "r²SCAN+rVV10": -0.38, "optB88-vdW": -0.03, "RPBE": -0.23}}]}]}, "competing_reactions": {"fastest_steps_of_each_reactant_and_ligand": {"Cu(hfac)(cod)*": [{"step": "Cu(hfac)(cod)* → Cu(cod)* + hfac*", "note": "Its lowest proposed path had no saddle. Any further barrier is the height of a pose on that path over the lowest one.", "rev-vdW-DF2": [-0.78, 0.0, 13.0, 13.1, 13.1], "r²SCAN+rVV10": [-0.73, 0.0, 13.0, 13.1, 13.1], "optB88-vdW": [-0.65, 0.0, 13.0, 13.1, 13.1], "RPBE": [-0.47, 0.35, 9.1, 9.7, 10.2], "log10_prefactor": 13.1}, {"step": "Cu(hfac)(cod)* → Cu(CF2C(O)CHC(CF3)O)(cod)* + F*, with no saddle by assumption", "values": "as above"}, {"step": "Cu(hfac)(cod)* → Cu(hfac)* + cod*", "rev-vdW-DF2": [-0.75, 0.47, 9.0, 9.8, 10.4], "r²SCAN+rVV10": [-0.55, 0.67, 6.8, 8.0, 8.9], "optB88-vdW": [-0.78, 0.43, 9.4, 10.1, 10.7], "RPBE": [-0.61, 0.52, 8.5, 9.4, 10.0], "bonds_at_the_saddle": "Cu–C 3.60 Å", "log10_prefactor": 14.0}, {"step": "Cu(hfac)(cod)* → Cu(hfac)(cod)(g)", "rev-vdW-DF2": [3.26, 3.26, -14.7, -8.7, -4.5], "r²SCAN+rVV10": [3.56, 3.56, -17.8, -11.3, -6.8], "optB88-vdW": [3.63, 3.63, -18.6, -11.9, -7.3], "RPBE": [1.13, 1.13, 8.1, 10.1, 11.4], "log10_prefactor": 20.0}], "Al(CH3)3*": [{"step": "Al(CH3)3* → Al(CH3)2* + CH3*", "values": "as above"}, {"step": "Al(CH3)3* → Al(CH3)3(g)", "rev-vdW-DF2": [1.25, 1.25, 5.7, 7.9, 9.4], "r²SCAN+rVV10": [1.51, 1.51, 2.9, 5.6, 7.4], "optB88-vdW": [1.26, 1.26, 5.6, 7.8, 9.3], "RPBE": [0.37, 0.37, 13.0, 13.1, 13.1], "log10_prefactor": 18.9}], "H2*": [{"step": "H2* → H2(g)", "rev-vdW-DF2": [0.05, 0.05, 12.0, 12.0, 11.9], "r²SCAN+rVV10": [0.05, 0.05, 12.1, 12.0, 11.9], "optB88-vdW": [0.06, 0.06, 11.9, 11.9, 11.8], "RPBE": [-0.01, 0.0, 12.7, 12.5, 12.4], "log10_prefactor": 12.4}, {"step": "H2* → 2 H*", "values": "as above"}], "cod*": [{"step": "cod* → cod(g)", "values": "as above"}, {"step": "cod* → cyclo[CH2CH2CHCHCH2CHCHCH]* + H*", "rev-vdW-DF2": [0.24, 0.92, 4.1, 5.5, 6.5], "r²SCAN+rVV10": [0.3, 0.96, 3.6, 5.1, 6.2], "optB88-vdW": [0.18, 0.94, 3.8, 5.3, 6.3], "RPBE": [0.57, 1.26, 0.4, 2.5, 4.0], "bonds_at_the_saddle": "C–H 1.81 Å", "log10_prefactor": 13.6}], "hfac*": [{"step": "hfac* → CF2C(O)CHC(CF3)O* + F*", "rev-vdW-DF2": [-1.87, 0.01, 12.6, 12.6, 12.6], "r²SCAN+rVV10": [-1.89, 0.0, 12.9, 12.8, 12.8], "optB88-vdW": [-1.96, 0.0, 12.7, 12.7, 12.7], "RPBE": [-2.03, 0.06, 12.0, 12.1, 12.1], "bonds_at_the_saddle": "C–F 1.57 Å", "log10_prefactor": 12.6}, {"step": "hfac* → CF3C(O)CC(CF3)O* + H*", "rev-vdW-DF2": [0.68, 1.77, -3.5, -0.4, 1.7], "r²SCAN+rVV10": [0.75, 1.81, -3.9, -0.8, 1.4], "optB88-vdW": [0.67, 1.91, -4.9, -1.7, 0.6], "RPBE": [0.55, 1.67, -2.4, 0.5, 2.5], "bonds_at_the_saddle": "C–H 1.56 Å", "log10_prefactor": 15.1}], "CH3*": [{"step": "CH3* → CH2* + H*", "rev-vdW-DF2": [0.47, 1.75, -4.9, -2.0, 0.1], "r²SCAN+rVV10": [0.65, 1.89, -6.4, -3.1, -0.9], "optB88-vdW": [0.37, 1.79, -5.3, -2.3, -0.1], "RPBE": [0.61, 1.88, -6.2, -3.0, -0.8], "bonds_at_the_saddle": "C–H 1.62 Å", "log10_prefactor": 13.5}, {"step": "CH3* → CH3(g)", "rev-vdW-DF2": [2.46, 2.46, -9.4, -5.0, -2.0], "r²SCAN+rVV10": [2.31, 2.31, -7.8, -3.7, -0.9], "optB88-vdW": [2.5, 2.5, -9.7, -5.3, -2.2], "RPBE": [2.09, 2.09, -5.4, -1.8, 0.8], "log10_prefactor": 16.6}]}, "the_precursor_alone": {"about": "One dose and purge of the precursor on the clean face at 400 °C, in rev-vdW-DF2's simulation.", "gases_given_off_less_taken_up_per_nm2": {"Cu(hfac)(cod)(g)": -1.1, "H2(g)": 0.86, "cod(g)": 0.52, "cyclo[CHCHCHCHCHCHCHCH](g)": 0.34, "cyclo[CH2CH2CHCHCHCHCHCH](g)": 0.19}, "left_on_each_nm2": {"F*": 6.3, "O*": 1.1, "CCCHC(C)O*": 1.0, "Al*": 0.78, "Cu*": 0.3}, "one_of_its_routes": "4/5 CuAl(s) + Cu(hfac)(cod)(g) → 1/5 Cu9Al4(s) + cod(g) + CCCHC(C)O* + 6 F* + O*", "steps": [{"step": "Cu(hfac)(cod)(g) → Cu(hfac)(cod)*", "values": "as above"}, {"step": "Cu(hfac)(cod)* → Cu(CF2C(O)CHC(CF3)O)(cod)* + F*, with no saddle by assumption", "values": "as above"}, {"step": "Cu(CF2C(O)CHC(CF3)O)(cod)* → Cu(cod)* + CF2C(O)CHC(CF3)O*", "values": "as above"}, {"step": "CF2C(O)CHC(CF3)O* → CF3C(O)CHC(CF)O* + F*", "values": "as above"}, {"step": "CF3C(O)CHC(CF)O* → CF2C(O)CHC(CF)O* + F*", "values": "as above"}, {"step": "Cu(cod)* → Cu* + cod*", "values": "as above"}, {"step": "cod* → cod(g)", "values": "as above"}, {"step": "CF2C(O)CHC(CF)O* → CC(O)CHC(CF2)O* + F*", "values": "as above"}, {"step": "CC(O)CHC(CF2)O* → CC(O)CHC(CF)O* + F*", "values": "as above"}, {"step": "CC(O)CHC(CF)O* → CC(O)CHC(C)O* + F*", "values": "as above"}, {"step": "CC(O)CHC(C)O* → CCCHC(C)O* + O*", "values": "as above"}, {"step": "Cu* → Cu(s)", "values": "as above"}, {"step": "9/5 CuAl(s) → 1/5 Cu9Al4(s) + Al*", "times": "4/9", "reaction_energy_eV": {"rev-vdW-DF2": 0.4, "r²SCAN+rVV10": 0.63, "optB88-vdW": 0.31, "RPBE": 0.45}}, {"step": "9/4 Cu(s) + Al* → 1/4 Cu9Al4(s)", "times": "4/9", "reaction_energy_eV": {"rev-vdW-DF2": -0.84, "r²SCAN+rVV10": -1.13, "optB88-vdW": -0.69, "RPBE": -0.91}}]}, "by_thermodynamics": {"about": "Each reactant's most favourable overall reaction by itself or with the film, whatever its rate, among the calculated solids and this network's gases, by rev-vdW-DF2's free energy at 300 °C.", "Cu(hfac)(cod)": {"reaction": "151/5 CuAl(s) + Cu(hfac)(cod)(g) → 52/15 Cu9Al4(s) + 2/3 Al2O3(s) + 13/4 Al4C3(s) + 2 AlF3(s) + 13/4 CH4(g)", "electronic energy, and free energy at 200, 300 and 400 °C with each gas at 1 bar, in eV": {"rev-vdW-DF2": [-27.51, -28.57, -28.67, -28.8], "r²SCAN+rVV10": [-30.35, -31.41, -31.51, -31.64], "optB88-vdW": [-30.02, -31.08, -31.18, -31.31], "RPBE": [-22.16, -23.22, -23.32, -23.45]}, "agreement": "The functionals agree on the sign at 300 °C, where they differ by up to 8.19 eV, or 29% of its mean size."}, "Al(CH3)3": {"reaction": "Al(CH3)3(g) → 1/4 Al4C3(s) + 9/4 CH4(g)", "electronic energy, and free energy at 200, 300 and 400 °C with each gas at 1 bar, in eV": {"rev-vdW-DF2": [-1.58, -1.92, -1.98, -2.05], "r²SCAN+rVV10": [-1.71, -2.04, -2.11, -2.17], "optB88-vdW": [-1.54, -1.87, -1.94, -2.01], "RPBE": [-1.28, -1.62, -1.69, -1.75]}, "agreement": "The functionals agree on the sign at 300 °C, where they differ by up to 0.42 eV, or 22% of its mean size."}, "H2": "none"}, "decomposition_in_the_gas": {"method": "Single points in Gaussian bases in our DFT code, on PBE0-D3(BJ) structures, for the single steps that a search with the learned potential OrbMol-v2 found likeliest. Saddles have transition-state theory's rates, and bonds that break without one a ceiling, from rejoining at every collision. The rates are for 10 Pa of the vapour in 100 Pa of N2, and are forward ones alone, so less is lost where the products rejoin. Surfaces, chains and routes of several steps aren't counted, and can be far faster. Against 5 measured rates of silanes' and aluminium alkyls' eliminations at high pressure, the rates were off by a mean factor of 18.1 in ωB97M-V, 19.8 in PBE0-D3(BJ) and 86.0 in r²SCAN-D4. As free-energy barriers, in ωB97M-V, 8 differences between them of over 0.2 eV (0.68 on average) were 29% off, and 100% had the right sign. So ωB97M-V missed our pass mark (tenfold, with differences under 50% off and 85% right in sign). No transition metal's rate was checked, nor the slowing at low pressure. These rates aren't in the simulation.", "Cu(hfac)(cod)": {"fastest_at_400_°C": "Cu(hfac)(cod) → Cu(hfac) + cod", "doubts": ["A cyclic diene can pass its hydrogens to the metal and on to another ligand, or lose them as H2, in several steps, which the total lacks."], "log10 of a ceiling on the calculated channels' forward rate per second at 200, 300 and 400 °C": {"ωB97M-V": [0.4, 3.7, 6.0], "PBE0-D3(BJ)": [-0.7, 2.9, 5.3], "r²SCAN-D4": [-4.5, -0.3, 2.7], "ωB97M(2)": [-2.8, 1.1, 3.8]}}, "Al(CH3)3": {"fastest_at_400_°C": "Al(CH3)3 → Al(CH3)2 + CH3", "log10 of a ceiling on the calculated channels' forward rate per second at 200, 300 and 400 °C": {"ωB97M-V": [-21.6, -14.8, -9.9], "PBE0-D3(BJ)": [-18.9, -12.6, -8.1], "r²SCAN-D4": [-17.6, -11.4, -7.1], "ωB97M(2)": [-21.1, -14.3, -9.6], "CCSD(T)": [-20.3, -13.7, -9.0]}}, "H2": {"fastest_at_400_°C": "H2 → 2 H", "log10 of a ceiling on the calculated channels' forward rate per second at 200, 300 and 400 °C": {"ωB97M-V": [-39.8, -31.6, -25.8], "PBE0-D3(BJ)": [-38.0, -30.1, -24.5], "r²SCAN-D4": [-39.4, -31.3, -25.6], "ωB97M(2)": [-39.8, -31.6, -25.8], "CCSD(T)": [-40.2, -31.9, -26.1]}}}}, "simulated_growth": {"about": "Simulated every 25 °C. Growth is the metal's atoms a nm² in the last cycle, and counts from 0.15. It's unlimited, as in chemical vapour deposition, if it's over 30 or if a dose of the precursor by itself still deposits over a quarter as much after 200 to 1,900 s of it, on the shared steps, which lack any traps or routes that this cycle's add. That deposit may then still be changing, by tenfold or more. What one reactant deposits otherwise is named at about that share, and etching is a net loss of the metal. Such rates assume an endless supply of gas. Self-limited growth needn't be saturated, since the cycle may clear the residues that stop a reactant by itself. A window is where growth is self-limited, the metal's share of the deposit is within 9 at.% of the film's, the precursor doesn't go on depositing with its residues, and no foreign solid is named. One is named only if it's favoured at the end of every dose (in unlimited growth, of the precursor's), among the elements and the incomplete set of compounds, nearly all binary, that were calculated. The face also has to hold over one atom a nm² of each of its foreign elements, even if only in whole ligands, so a solid may be favoured within a window too. Of several, the one that gains most for each of its atoms is named, though another may be more stable. All four functionals put every checked deposition from a halide, a carbonyl or RuO4 too far uphill, by about half of its enthalpy's mean size, so a lack of growth, or etching, may be false even where they agree.", "doubt": "As the precursor lands, a ligand already lets go of much of its hold on the metal, so its binding includes that, and its first barriers aren't those of the whole molecule. Whether a search finds such a form is partly chance, and can make similar precursors' binding differ by over 2 eV. The precursor's carbon has no sink in the model's main runs, so any that stays shuts the face, and limits the growth by assumption. A lack of deposition by the precursor alone, or a window's upper end, is therefore no sign that it's stable. In the other limit, if its carbon can also become graphite with no barrier, which may be too easy, the precursor alone still stops up to 650 °C in rev-vdW-DF2. Other residues, or fragments that don't reach bare C, can still shut the face, so that is no sign of stability either. Near or below the simulated amounts of F* and O*, DFT's layers rebuild the face or react, so their saturation is unsure, and a real face may go on reacting.", "rev-vdW-DF2": {"outcomes": {"50 to 225 °C": "no growth of CuAl, with solid Al2O3 favoured", "250 °C": "no growth of CuAl, with solid C favoured", "275 to 325 °C": "no growth of CuAl, with solid Al2O3 favoured", "350 °C": "no growth of CuAl, with solid Al2O3 favoured; the co-reactant by itself, from the clean face, goes on depositing its own metal", "375 to 525 °C": "the cycles deposit an excess of the co-reactant's metal, with solid Al2O3 favoured; the co-reactant by itself, from the clean face, goes on depositing its own metal", "550 °C": "the cycles deposit an excess of the co-reactant's metal, off the film's composition, with solid Al2O3 favoured; the co-reactant by itself, from the clean face, goes on depositing its own metal", "575 to 650 °C": "the cycles deposit an excess of the co-reactant's metal, off the film's composition; the co-reactant by itself, from the clean face, goes on depositing its own metal"}, "°C": [100, 150, 200, 250, 300, 350, 400], "Cu in a cycle": [0, 0, 0, 0, 0.012, 0.0067, 0], "Al in a cycle": [0, 0, 0, 0, 0.025, 0.36, 3.6], "Cu from the precursor alone, with no sink for its carbon": [0, 0, 0, 0, 0, 0, 0], "Cu from the precursor alone, if its residues can form solids, and its carbon graphite, with no barrier": [0, 0, 0, 0, 0, 0, 0], "atoms from Al(CH3)3 alone, in one dose after a long exposure of the clean face": [0, 0, 0, -0.023, 0.028, 0.36, 3.6], "still_changing_in_the_last_cycle": "325 to 350 °C", "C left in broken ligands by its first dose": [5.7, 5.7, 5.7, 5.6, 5.4, 5.2, 5.2], "at_350_°C_where_the_cycles_give_no_growth": {"left_on_each_nm2": {"O*": 10, "Al*": 8.4}, "most_limiting_step": "The face is still slowly filling with O, of which the doses remove less than they bring."}}, "r²SCAN+rVV10": {"outcomes": {"50 to 250 °C": "no growth of CuAl, with solid Al2O3 favoured", "275 to 300 °C": "no growth of CuAl, with solid Al2O3 favoured; the co-reactant by itself, from the clean face, goes on depositing its own metal", "325 to 575 °C": "the cycles deposit an excess of the co-reactant's metal, with solid Al2O3 favoured; the co-reactant by itself, from the clean face, goes on depositing its own metal", "600 to 625 °C": "the cycles deposit an excess of the co-reactant's metal, off the film's composition, with solid Al2O3 favoured; the co-reactant by itself, from the clean face, goes on depositing its own metal", "650 °C": "the cycles deposit an excess of the co-reactant's metal, off the film's composition; the co-reactant by itself, from the clean face, goes on depositing its own metal"}, "°C": [100, 150, 200, 250, 300, 350, 400], "Cu in a cycle": [0, 0, 0, 0, 0.0092, 0.0083, 0], "Al in a cycle": [0, 0, 0.0067, 0.019, 0.77, 8.7, 69], "Cu from the precursor alone, with no sink for its carbon": [0.019, 0, 0, 0, 0, 0, 0], "Cu from the precursor alone, if its residues can form solids, and its carbon graphite, with no barrier": [0.019, 0, 0, 0, 0, 0, 0], "atoms from Al(CH3)3 alone, in one dose after a long exposure of the clean face": [0, 0, 0, 0.039, 0.76, 8.7, 69], "still_changing_in_the_last_cycle": "100, 200 and 350 °C", "C left in broken ligands by its first dose": [4.3, 6.0, 6.3, 6.1, 5.8, 5.8, 5.7], "at_300_°C_where_the_cycles_give_no_growth": {"left_on_each_nm2": {"Al*": 8.1, "F*": 6.6, "O*": 5.1}, "most_limiting_step": "The face is still slowly filling with O, of which the doses remove less than they bring."}}, "optB88-vdW": {"outcomes": {"50 to 250 °C": "no growth of CuAl, with solid Al2O3 favoured", "275 °C": "no growth of CuAl, with solid C favoured", "300 to 325 °C": "no growth of CuAl, with solid Al2O3 favoured", "350 to 375 °C": "no growth of CuAl, with solid Al2O3 favoured; the co-reactant by itself, from the clean face, goes on depositing its own metal", "400 to 550 °C": "the cycles deposit an excess of the co-reactant's metal, with solid Al2O3 favoured; the co-reactant by itself, from the clean face, goes on depositing its own metal", "575 to 600 °C": "the cycles deposit an excess of the co-reactant's metal, off the film's composition, with solid Al2O3 favoured; the co-reactant by itself, from the clean face, goes on depositing its own metal", "625 to 650 °C": "the cycles deposit an excess of the co-reactant's metal, off the film's composition; the co-reactant by itself, from the clean face, goes on depositing its own metal"}, "°C": [100, 150, 200, 250, 300, 350, 400], "Cu in a cycle": [0, 0, 0, 0, 0, 0.011, 0.0087], "Al in a cycle": [0, 0, 0, 0, 0.015, 0.28, 2.9], "Cu from the precursor alone, with no sink for its carbon": [0, 0, 0, 0, 0, 0, 0], "Cu from the precursor alone, if its residues can form solids, and its carbon graphite, with no barrier": [0, 0, 0, 0, 0, 0, 0], "atoms from Al(CH3)3 alone, in one dose after a long exposure of the clean face": [0, 0, 0, -0.021, 0.0055, 0.28, 2.8], "still_changing_in_the_last_cycle": "300 to 325 and 400 °C", "C left in broken ligands by its first dose": [6.7, 6.0, 5.7, 5.7, 5.7, 5.6, 5.6], "at_375_°C_where_the_cycles_give_no_growth": {"left_on_each_nm2": {"Al*": 11, "O*": 8.0, "F*": 2.7}, "most_limiting_step": "The face is still slowly filling with O, of which the doses remove less than they bring."}}, "RPBE": {"outcomes": {"50 to 275 °C": "no growth of CuAl, with solid Al2O3 favoured", "300 °C": "no growth of CuAl, with solid Al2O3 favoured; the co-reactant by itself, from the clean face, goes on depositing its own metal", "325 °C": "the cycles deposit an excess of the co-reactant's metal, with solid Al2O3 favoured; the co-reactant by itself, from the clean face, goes on depositing its own metal", "350 to 450 °C": "the cycles deposit an excess of the co-reactant's metal, with solid C favoured; the co-reactant by itself, from the clean face, goes on depositing its own metal", "475 to 500 °C": "the cycles deposit an excess of the co-reactant's metal, with solid Al2O3 favoured; the co-reactant by itself, from the clean face, goes on depositing its own metal", "525 to 575 °C": "the cycles deposit an excess of the co-reactant's metal, off the film's composition, with solid Al2O3 favoured; the co-reactant by itself, from the clean face, goes on depositing its own metal", "600 to 650 °C": "the cycles deposit an excess of the co-reactant's metal, off the film's composition; the co-reactant by itself, from the clean face, goes on depositing its own metal"}, "°C": [100, 150, 200, 250, 300, 350, 400], "Cu in a cycle": [0, 0, 0, 0, 0, 0.009, 0.0088], "Al in a cycle": [0, 0, 0, 0.012, 0.28, 3.3, 22], "Cu from the precursor alone, with no sink for its carbon": [0, 0, 0, 0, 0, 0, 0], "Cu from the precursor alone, if its residues can form solids, and its carbon graphite, with no barrier": [0, 0, 0, 0, 0, 0, 0], "atoms from Al(CH3)3 alone, in one dose after a long exposure of the clean face": [0, 0, 0, 0.013, 0.27, 3.4, 28], "still_changing_in_the_last_cycle": "275 and 400 to 500 °C", "C left in broken ligands by its first dose": [3.9, 3.7, 3.5, 3.4, 3.3, 3.1, 3.0], "at_300_°C_where_the_cycles_give_no_growth": {"left_on_each_nm2": {"Al*": 6.4, "F*": 5.2, "O*": 1.8, "CHCC*": 0.38}, "most_limiting_step": "The face is still slowly filling with O, of which the doses remove less than they bring."}}, "rev-vdW-DF2, if every adsorbate crowds every other": {"50 to 325 °C": "no growth of CuAl, with solid Al2O3 favoured", "350 to 450 °C": "no growth of CuAl, with solid C favoured; the co-reactant by itself, from the clean face, goes on depositing its own metal", "475 to 650 °C": "no growth of CuAl, with solid Al2O3 favoured; the co-reactant by itself, from the clean face, goes on depositing its own metal"}}, "one_simulated_cycle": {"about": "Cycle 100 of rev-vdW-DF2's simulation at 400 °C, on each nm². Only the largest amounts are given.", "doses": [{"dose": "Cu(hfac)(cod)", "gases_given_off_less_taken_up": {}, "left_after_its_purge": {"O*": 11, "Al*": 8.4}, "change_in_solids": {}}, {"dose": "Al(CH3)3", "gases_given_off_less_taken_up": {"CH3(g)": 11, "Al(CH3)3(g)": -3.6}, "left_after_its_purge": {"O*": 11, "Al*": 8.4}, "change_in_solids": {"Al(s)": 3.6}}, {"dose": "H2", "gases_given_off_less_taken_up": {"H2(g)": -0.0055}, "left_after_its_purge": {"O*": 11, "Al*": 8.4}, "change_in_solids": {}}]}, "simulated_window_up_to_400_°C": {"rev-vdW-DF2": "none", "r²SCAN+rVV10": "none", "optB88-vdW": "none", "RPBE": "none", "agreement": "No functional has one.", "rev-vdW-DF2, if every adsorbate crowds every other": "none", "rev-vdW-DF2, if the steps whose tops weren't found have no barrier": "none"}}